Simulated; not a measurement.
{"formula": "Sr2B5O9(OH)·H2O", "space_group": "P1", "property": "point defect", "of": {"defect": "interstitial Sr"}, "method": {"name": "r²SCAN supercell at one k-point, searched from several starting structures in PBEsol, corrected for its size, and set against HSE06's band edges", "program": "VASP 6.6.1, with our DFT code for the band edges and the permittivity, and pydefect 0.10.1 for the correction"}, "notes": ["Charges from +2 to 0 were calculated, in a supercell of 126 atoms whose images lie 11.2 Å apart. There, at one mean-value k-point, away from Γ, VASP relaxed seven defect structures with PBEsol, and then, with r²SCAN, the best at each charge that the defect held. A relaxation stops, often at its first step in the second functional, once it is predicted to gain under 4 meV more in the first or 8 meV in the second, and that gain is counted. One that runs out of steps may have up to 50 meV left. The size correction (after Kumagai and Oba) uses a static permittivity of 6.6 to 8.7 by axis.", "Only its likeliest places were calculated, so a lower one may have been missed. Only the nearest neighbours are listed, so longer bonds may be left out.", "The remaining notes are on the crystal's structure and ground state.", "The gap in r²SCAN is typically 20 to 30% too narrow, by our tests."], "caution": "Some of these results are doubtful; see the notes after them.", "values": {"stable_charges": null, "transition_levels": null, "formation_energy_with_fermi_level_at_valence_band_top_eV": null, "formation_energy_with_fermi_level_in_mid_gap_eV": null}, "structure": {"cell": {"a": 6.495, "b": 6.512, "c": 11.329, "alpha": 88.33, "beta": 86.12, "gamma": 61.37}, "sites": [["Sr", "1a", 0, 0, 0], ["Sr", "1a", 0.0033, 0.813, 0.4759], ["Sr", "1a", 0.4132, 0.9532, 0.6879], ["Sr", "1a", 0.4126, 0.4544, 0.1946], ["H", "1a", 0.925, 0.6468, 0.7259], ["H", "1a", 0.9633, 0.2597, 0.2273], ["H", "1a", 0.8685, 0.2076, 0.7617], ["H", "1a", 0.8976, 0.7481, 0.2353], ["H", "1a", 0.9232, 0.9395, 0.7349], ["H", "1a", 0.9198, 1.0316, 0.233], ["B", "1a", 0.3119, 0.3432, 0.9563], ["B", "1a", 0.353, 0.1617, 0.4163], ["B", "1a", 0.4028, 0.4138, 0.7477], ["B", "1a", 0.4158, 0.9181, 0.2393], ["B", "1a", 0.4949, 0.6029, 0.9089], ["B", "1a", 0.493, 0.4109, 0.5218], ["B", "1a", 0.5301, 0.9153, 0.0144], ["B", "1a", 0.5754, 0.7247, 0.4329], ["B", "1a", 0.8715, 0.5236, 0.9949], ["B", "1a", 0.9055, 0.3313, 0.4746], ["O", "1a", 0.0163, 0.7919, 0.2487], ["O", "1a", 0.0963, 0.3571, 0.0148], ["O", "1a", 0.1381, 0.1691, 0.4789], ["O", "1a", 0.3097, 0.3139, 0.8276], ["O", "1a", 0.3185, 0.5623, 0.9772], ["O", "1a", 0.3363, 0.1367, 0.2852], ["O", "1a", 0.3727, 0.372, 0.4266], ["O", "1a", 0.3987, 0.3584, 0.6333], ["O", "1a", 0.4004, 0.881, 0.1228], ["O", "1a", 0.4413, 0.8475, 0.9156], ["O", "1a", 0.441, 0.6571, 0.5192], ["O", "1a", 0.497, 0.5499, 0.7811], ["O", "1a", 0.5033, 0.7252, 0.3109], ["O", "1a", 0.5109, 0.1457, 0.0079], ["O", "1a", 0.5511, 0.9525, 0.4603], ["O", "1a", 0.7306, 0.4449, 0.9512], ["O", "1a", 0.7499, 0.2541, 0.5118], ["O", "1a", 0.7867, 0.7529, 0.0234], ["O", "1a", 0.8305, 0.5535, 0.4344], ["O", "1a", 0.8507, 0.2111, 0.2076], ["O", "1a", 0.8512, 0.7934, 0.6846], ["O", "1a", 0.9887, 0.0471, 0.7706]], "relaxed_in": "r²SCAN", "starting_structure": "a measured one from the Crystallography Open Database"}, "ground_state": {"method": "r²SCAN", "program": "our DFT code", "energy_above_hull_meV_per_atom": 0, "magnetic_order": "none"}, "notes_on_the_results": {"notes": ["The band edges are HSE06's, by our DFT code, 7.0 eV apart. Aligned by the mean electrostatic potential, HSE06's valence-band top lies 0.86 eV below r²SCAN's, and its conduction-band bottom 0.36 eV above r²SCAN's, whose gap is 5.73 eV with the supercell's settings. Unless it is said below, a deep level stays put while those edges move, so its depth changes by that edge's shift.", "The defect's levels aren't settled, since at a charge of +2 a run didn't finish or didn't settle.", "The study goes on without counting those runs of the defect, so none of the numbers below is settled. As the Fermi level rises through the gap, the defect's charge goes from +2 to 0. (+2/0) lies 3.89 eV above the valence-band top and 3.07 eV below the conduction-band bottom. It takes more than one electron at once (negative U), and there the charge +1 lies 1.59 eV higher.", "At a charge of +2, it has 7 O at 2.41 to 2.91 Å, 2 H at 2.60 to 2.73 Å and 1 B at 2.84 Å, and one H atom has moved 1.5 Å away from it. At a charge of 0, it has 3 H at 2.33 to 2.89 Å, 5 O at 2.34 to 2.65 Å and 4 B at 2.91 to 3.15 Å, and 2 H atoms have moved 1.4 to 1.7 Å off their sites.", "Formation energy, not settled: 2.95 eV with the Fermi level in mid-gap (−4.01 eV at the valence-band top and 3.77 eV at the conduction-band bottom), under the conditions of growth that favour the defect most, with a chemical potential, counted from the element at 0 K, of −5.31 eV for Sr, in equilibrium with H₂ gas at 1000 K and 1 bar, solid SrB₂O₃(OH)₂ (structure by analogy) and solid Sr₃B₆O₁₁(OH)₂ from the Materials Project. Under the conditions that favour it least, it costs 1.00 eV more. Where the energy is below zero, the defect would form until it had moved the Fermi level.", "At a charge of +2 at least one starting structure didn't settle, or rearranged the whole cell, and is left out. No run was made at a negative charge, since the search stops where PBEsol shows no level of the defect's own for more electrons, so such a state isn't ruled out.", "Another form of this crystal is 4 meV per atom lower, so this one may be unstable to a distortion that this supercell can't hold."], "on_the_method": {"known_error": "This sort of defect wasn't checked systematically, but donors' levels deeper than 0.1 eV were 0.4 eV from measured ones on average, and anion vacancies' 0.6 eV; formation energies were 0.5 eV off for Schottky and Frenkel pairs, nearly all in halides, and a like calculation of neutral oxygen vacancies was 0.8 eV off."}}, "run_times": {"this_property": ["Our DFT code, r²SCAN single point (42 atoms, 24 k-points): 6 s on 16 vCPUs (AMD EPYC).", "Our DFT code, HSE06 single point with band energies (42 atoms, 18 k-points, bands at 2 k-points): 2.1 min on 16 vCPUs (AMD EPYC).", "Our DFT code, r²SCAN single point with band energies (42 atoms, 60 k-points, bands at 4 k-points): 10 s on 16 vCPUs (AMD EPYC).", "Our DFT code, r²SCAN DFPT Γ-point phonons, permittivity and Born charges with their ground state (42 atoms, 24 k-points, further k-points of its own for the field's response): 2.0 min on 16 vCPUs (AMD EPYC).", "pydefect, finite-size charge corrections, 6 runs: 2 to 3 s each on 4 vCPUs (AMD EPYC), summing to 14 s.", "Its runs, timed or not, include those on the perfect crystal, and any on an element, but not those behind its hull of competing phases."]}}